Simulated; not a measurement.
{"step": "SiCl* → Cl* + Si*", "face": "Ir(111)", "about": "Part of a network of reactions for the thermal atomic layer deposition of Ir on itself. The slab was cut from the crystal at rev-vdW-DF2's lattice (a = 3.859 Å), and is 11.1 Å thick, with its lowest 67% of atoms held. In rev-vdW-DF2's tests of this slab with Cl, CO and an adatom, a finer k-mesh than the energies' moved an energy of adsorption by up to 0.02 eV (1.0%), a wider cell (where the site was the same) by 0.05 eV (2.3%), and more held layers by 0.06 eV (2.9%), where the percentages are of those energies' mean size.", "method": "Plane-wave PAW DFT in our DFT code. rev-vdW-DF2 made the structures and vibrations, from starts that learned potentials proposed, and r²SCAN+rVV10, optB88-vdW and RPBE are single points on those structures. optB88-vdW is close kin to rev-vdW-DF2, so their agreement shows little, and RPBE has no dispersion, so it binds large fragments too weakly. A star marks what is adsorbed. Each fragment is alone in its cell on a clean face, where a film that grows is crowded and rough. Energies are electronic, with no zero-point energy unless they say so. The slab is Ir96, with its lowest 64 atoms held, in a cell of 1.03 nm² by 27.5 Å, with a dipole correction. Its k-mesh is 2×2 shifted for structures and 3×3 shifted for energies, which are extrapolated from a Gaussian smearing of 0.2 eV. Each energy had a search for lower electronic states. rev-vdW-DF2's also tested for a magnet, and the other methods have spin only where it found one. Wavenumbers are with the slab held still, so by the reduced mass the stretch of a bond to one of its atoms is too low, by up to about half where that atom is much the lighter. Reactants and products are each at their lowest found, and apart, from runs that aren't among those timed here. Atoms count as bonded within 1.22 times the sum of their covalent radii plus 0.1 Å, and hollows of different stacking aren't told apart.", "search": "The learned potential PET-MAD began 18 scans and 40 guesses with the bonds half made, and refined the lowest, which it also tried at 24 other places. Another learned potential climbed from 32 copies of the lowest tops. DFT tried 2 of the lowest paths, and a lower one may exist. Moves between sites and conformers are taken to be faster than the step. One calculator jumped between all these structures, which is the likely cause of any warning on its trajectory's energy.", "known_errors": ["Against 15 barriers of small molecules on Ru, Rh, Ir and NiAl, derived from measurements (three are those of functionals that match molecular beams, one of them RPBE), the mean absolute error was 0.41 eV (46% of the mean size) in rev-vdW-DF2, 0.50 (55%) in r²SCAN+rVV10, 0.35 (39%) in optB88-vdW and 0.16 (18%) in RPBE. On average rev-vdW-DF2 put the 7 from the gas 0.56 eV (77%) too low, the 5 splittings on the surface 0.29 eV (31%) too low and the 3 recombinations 0.28 eV (22%) too high. In rev-vdW-DF2, 29 differences between them of over 0.2 eV (0.87 on average) were 58% off, and 86% had the right sign. So rev-vdW-DF2 missed our pass mark (0.2 eV and 25%, with differences under 50% off and 85% right in sign). RPBE met it. Trends between faces are barely tested. No measured case had a halogen, a precursor or a large ligand, or was on Mo or a silicide.", "A random 162 steps were searched again on PET-MAD alone, about three times as hard and from another seed. In rev-vdW-DF2 its top was over 0.1 eV lower (about 14% of a typical barrier) in 24, and that much higher in 11. Only 10 of the lower ones were converged saddles that lead to the products, and those were at most 0.5 eV lower.", "As a test of the program alone, VASP made r²SCAN+rVV10 single points on the same structures for 1099 steps of smaller fragments without spin. Its barriers differed from our DFT code's by a mean 0.004 eV (0.6% of their mean size), and by at most 0.03."], "outcome": "The top is a saddle that was converged on DFT's forces, with a negative curvature along its mode. DFT relaxations from its two sides gave the structures before and after it. Those could stop at 0.05 eV/Å, so either may be a shelf and no true minimum.", "top_above_the_reactants_eV": {"rev-vdW-DF2": 0.93, "r²SCAN+rVV10": 1.12, "optB88-vdW": 0.92, "RPBE": 1.21, "range": "0.29 eV, 28% of their mean size (0.20 eV without RPBE)"}, "reaction_energy_eV": {"rev-vdW-DF2": 0.51, "r²SCAN+rVV10": 0.52, "optB88-vdW": 0.57, "RPBE": 0.94, "range": "0.43 eV, 68% of their mean size (0.06 eV without RPBE)", "signs": "agree"}, "rates": {"about": "By transition-state theory, at kT/h over the highest in free energy of the top and the two sides, with no tunnelling, diffusion or count of equivalent paths. Where two fragments meet, a constant is per site, and is to be multiplied by both coverages. The adsorbate's atoms vibrate harmonically on a rigid slab, with imaginary modes and those under 50 cm⁻¹ raised to that, which understates the entropy of what is loosely bound.", "°C": [200, 300, 400], "forward": {"rev-vdW-DF2_zero_point_change_to_the_top_eV": -0.03, "rev-vdW-DF2_prefactor_over_the_top_at_300_°C_per_s": "4.3e+12", "log10_rate_constant_per_s": {"rev-vdW-DF2": [3.0, 4.7, 5.9], "r²SCAN+rVV10": [1.0, 3.1, 4.5], "optB88-vdW": [3.1, 4.8, 6.0], "RPBE": [0.0, 2.2, 3.8], "range": [3.1, 2.6, 2.2], "range_without_RPBE": [2.1, 1.7, 1.5]}}, "backward": {"rev-vdW-DF2_zero_point_change_to_the_top_eV": -0.02, "rev-vdW-DF2_prefactor_over_the_top_at_300_°C_per_s": "8.6e+12", "log10_rate_constant_per_s": {"rev-vdW-DF2": [8.6, 9.3, 9.9], "r²SCAN+rVV10": [6.7, 7.8, 8.6], "optB88-vdW": [9.4, 10.1, 10.5], "RPBE": [10.2, 10.7, 11.0], "range": [3.5, 2.9, 2.4], "range_without_RPBE": [2.7, 2.3, 1.9]}}}, "in_rev-vdW-DF2": {"apart": {"SiCl*": "Si to 3 Ir", "Cl*": "Cl to 3 Ir", "Si*": "Si to 3 Ir"}, "along_the_path": {"before": {"eV_against_the_top_on_the_structures_mesh": -0.1, "parting_Si1–Cl2_Å": 2.23, "bonded": "Si to 3 Ir; Cl to 1 Ir"}, "top": {"eV_against_the_top_on_the_structures_mesh": 0.0, "parting_Si1–Cl2_Å": 2.61, "bonded": "Si to 3 Ir; Cl to 1 Ir"}, "after": {"eV_against_the_top_on_the_structures_mesh": -0.09, "parting_Si1–Cl2_Å": 3.6, "bonded": "Si to 3 Ir; Cl to 1 Ir"}}, "at_the_top": {"bonds_to_the_slab_Å": {"Si1–Ir(s)": [2.35, 2.35, 2.71], "Cl2–Ir(s)": [2.38]}, "own_bonds_Å": {"Si1–Cl2": 2.61}, "bader_charge_e": 0.58, "bader_charges_e": {"Si1": 1.01, "Cl2": -0.43}, "work_function_eV": {"clean": 5.75, "with_it": 5.64}, "d_band_centre_of_the_bonded_atoms_when_clean_eV": -2.13, "largest_move_of_a_slab_atom_Å": 0.1, "wavenumbers_cm-1": "92i 79 89 230 254 329", "structure_Å": "Si1 0.00 0.00 1.88; Cl2 2.20 -1.27 2.48; Ir(s) -1.75 1.01 0.07; Ir(s) -0.44 -1.40 0.05; Ir(s) 0.99 1.08 0.05; Ir(s) 2.37 -1.37 0.10"}}, "run_times": ["a search for a fragment's poses with the learned potential PET-MAD (98 atoms): 271 s on 16 vCPUs (Intel Xeon).", "a search for a step's saddles with the learned potential PET-MAD (98 atoms): 549 s on 16 vCPUs (AMD EPYC).", "rev-vdW-DF2 search for a saddle and its ends in our DFT code, with the learned potential PET-MAD choosing the steps (98 atoms): 966 s on 16 vCPUs (AMD EPYC).", "rev-vdW-DF2 relaxation of a slab in our DFT code (96 atoms): 58 s on 16 vCPUs (AMD EPYC).", "rev-vdW-DF2 single point on a slab in our DFT code, with a search for lower electronic states, 3 runs (96 to 98 atoms): 30 to 579 s each on 16 vCPUs (AMD EPYC).", "r²SCAN+rVV10 single point on a slab in our DFT code, with a search for lower electronic states, 2 runs (96 to 98 atoms): 206 to 349 s each on 16 vCPUs (AMD EPYC, Intel Xeon).", "optB88-vdW single point on a slab in our DFT code, with a search for lower electronic states, 2 runs (96 to 98 atoms): 52 to 75 s each on 16 vCPUs (AMD EPYC).", "RPBE single point on a slab in our DFT code, with a search for lower electronic states, 2 runs (96 to 98 atoms): 39 to 152 s each on 16 vCPUs (AMD EPYC, Intel Xeon).", "searches for saddles and their ends with a learned potential, and not DFT (98 atoms): 5 s on one shared H100.", "rev-vdW-DF2 force constants of an adsorbate by finite differences in our DFT code (98 atoms): 247 s on 16 vCPUs (AMD EPYC)."]}